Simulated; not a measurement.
{"formula": "C15H16AlN3O", "space_group": "P-1", "property": "relaxed structure and formation energy", "method": {"name": "r²SCAN+rVV10", "program": "dft", "known_error": "On molecular and organic crystals with hydrogen in our tests, none with a Hubbard U, it put 14 formation energies 0.1 eV per atom below their measured enthalpies, and made volumes 5% too small, on average. Its competing phases and elements may have used any of our builds. Put on one zero, their energies agreed within 0.13 meV per atom in nine of ten, but about one magnetic run in fifty ended in another state."}, "notes": ["The hull is built from a list of measured and predicted phases of these elements, in the same method. Most of those were relaxed by a learned potential and then loosely by DFT, which in a few left the potential's cell as it was.", "The formation energy leaves out zero-point energy, which matters with so much hydrogen.", "The cohesive energy is relative to free atoms, and not to free molecules.", "An organic compound can lie far above the hull and still keep, since its bonds change only over high barriers.", "The groups are judged by their atoms' distances, and leave out bonds to metals.", "A label such as N1 counts that element's sites, in the structure's order.", "The formation energy is relative to N₂ molecules, H₂ molecules, fcc Al, graphite and O₂ molecules.", "Our list of phases has no other structure of this formula, so none was compared.", "In a crystal of molecules, the gap in r²SCAN+rVV10 was typically 35 to 45% narrower than by G₀W₀ in our tests."], "values": {"formation_energy_eV_per_atom": -0.111, "energy_above_hull_meV_per_atom": 255, "cohesive_energy_eV_per_atom": 4.94, "band_gap_eV": 2.25, "gap_is_direct": false, "least_direct_gap_eV": 2.29, "density_g_per_cm3": 1.42, "volume_Å3_per_atom": 9.11, "magnetic_order": "none", "covalent_groups_of_non_metals_per_formula_unit": {"C13H10N3O": 1, "CH3": 2}, "dimensions_of_bonding": 0, "is_polar": false, "nearest_neighbours_Å": {"H–C": 1.08, "N–N": 1.32, "C–O": 1.34, "N–C": 1.35, "C–C": 1.37, "Al–O": 1.84}, "neighbours": {"N1": "1 N at 1.34 Å, 1 C at 1.35 Å (N–N–C 104°) and 1 Al at 2.08 Å", "N2": "2 N at 1.32 and 1.34 Å and 1 C at 1.41 Å", "N3": "1 N at 1.32 Å and 1 C at 1.35 Å (N–N–C 104°)", "H1, H2, H3, H4, H5, H6, H7, H8, H9, H10, H11, H12, H13, H14, H15 and H16": "1 C at 1.08 to 1.10 Å", "Al": "2 O at 1.84 and 2.08 Å, 2 C at 1.98 Å and 1 N at 2.08 Å [AlO₂C₂N trigonal bipyramid]", "C1, C3, C7, C9, C11, C14 and C15": "1 H at 1.08 Å and 2 C at 1.37 to 1.42 Å (C–C–C 116 to 122°)", "C2": "1 O at 1.34 Å and 2 C at 1.40 and 1.41 Å", "C4, C8 and C12": "2 C at 1.40 to 1.42 Å and 1 N at 1.35 to 1.41 Å", "C5 and C13": "3 H at 1.09 to 1.10 Å and 1 Al at 1.98 Å", "C6": "3 C (1 at 1.38, 1 at 1.39 and 1 at 1.50 Å)", "C10": "3 H at 1.09 Å and 1 C at 1.50 Å", "O": "1 C at 1.34 Å and 2 Al at 1.84 and 2.08 Å"}, "shortest_distances_of_other_pairs_Å": {"Al–Al": 3.08}, "lowest_mixture_of_other_formulas": [{"formula": "C", "share_of_atoms": 0.361}, {"formula": "NH3", "space_group": "P2_13", "share_of_atoms": 0.296, "formation_energy_eV_per_atom": -0.365, "structure_is_from": "the Materials Project"}, {"formula": "CH4", "space_group": "I-43m", "share_of_atoms": 0.278, "formation_energy_eV_per_atom": -0.258, "structure_is_from": "the Materials Project"}, {"formula": "Al2O3", "space_group": "R-3c", "share_of_atoms": 0.046, "formation_energy_eV_per_atom": -3.369, "structure_is_from": "the Materials Project"}, {"formula": "AlN", "space_group": "P6_3mc", "share_of_atoms": 0.018, "formation_energy_eV_per_atom": -1.678, "structure_is_from": "the Materials Project"}], "energy_above_that_mixture_meV_per_atom": 255}, "structure": {"cell": {"a": 7.181, "b": 9.351, "c": 11.298, "alpha": 109.48, "beta": 97.3, "gamma": 108.31}, "sites": [["N", "2i", 0.1626, 0.2886, 0.3935], ["N", "2i", 0.2131, 0.4311, 0.4948], ["N", "2i", 0.3002, 0.5644, 0.4743], ["H", "2i", -0.0024, 0.226, 0.7923], ["H", "2i", 0.1113, 0.5016, 0.9596], ["H", "2i", 0.178, 0.9917, 0.8275], ["H", "2i", 0.1728, 0.8275, 0.9727], ["H", "2i", 0.1499, 0.1074, 0.1288], ["H", "2i", 0.292, 0.9519, 0.6983], ["H", "2i", 0.3095, 0.7032, 0.6886], ["H", "2i", 0.2937, 0.149, 0.7765], ["H", "2i", 0.3341, 0.9302, 0.3938], ["H", "2i", 0.2864, 0.2604, -0.0027], ["H", "2i", 0.3194, -0.0124, 0.261], ["H", "2i", 0.387, 0.885, 0.9119], ["H", "2i", 0.3937, 0.801, 0.0307], ["H", "2i", 0.4444, 0.1379, 0.4175], ["H", "2i", 0.4403, 0.5617, 0.0891], ["H", "2i", 0.4571, 0.7265, 0.317], ["Al", "2i", 0.0566, 0.0529, 0.3897], ["C", "2i", 0.0667, 0.3301, 0.7688], ["C", "2i", 0.0945, 0.3014, 0.6437], ["C", "2i", 0.1291, 0.4866, 0.863], ["C", "2i", 0.179, 0.4419, 0.6174], ["C", "2i", 0.1998, 0.0184, 0.7418], ["C", "2i", 0.2202, 0.6252, 0.8381], ["C", "2i", 0.2136, 0.2403, 0.1693], ["C", "2i", 0.2231, 0.3332, 0.2979], ["C", "2i", 0.2402, 0.6001, 0.7134], ["C", "2i", 0.298, 0.7938, 0.9437], ["C", "2i", 0.2908, 0.3271, 0.0973], ["C", "2i", 0.3092, 0.507, 0.3498], ["C", "2i", 0.3117, 0.024, 0.3627], ["C", "2i", 0.3788, 0.5008, 0.1501], ["C", "2i", 0.39, 0.5936, 0.276], ["O", "2i", 0.0464, 0.1468, 0.5593]], "relaxed_in": "r²SCAN+rVV10", "before_relaxation": {"source": "a measured one from the Crystallography Open Database", "space_group": "P-1", "cell": {"a": 7.422, "b": 9.712, "c": 11.633, "alpha": 112.52, "beta": 94.82, "gamma": 109.57}, "sites": [["N", "2i", 0.1691, 0.2888, 0.406], ["N", "2i", 0.2071, 0.429, 0.5073], ["N", "2i", 0.284, 0.5619, 0.4897], ["H", "2i", 0.0399, 0.2447, 0.7982], ["H", "2i", 0.1312, 0.5018, 0.9567], ["H", "2i", 0.1613, 0.9987, 0.8036], ["H", "2i", 0.1635, 0.8026, 0.9896], ["H", "2i", 0.1766, 0.129, 0.1486], ["H", "2i", 0.2562, 0.939, 0.6886], ["H", "2i", 0.2737, 0.6849, 0.7076], ["H", "2i", 0.2766, 0.1197, 0.7508], ["H", "2i", 0.2845, 0.9154, 0.3501], ["H", "2i", 0.2961, 0.2715, 0.0328], ["H", "2i", 0.3199, 0.0312, 0.2828], ["H", "2i", 0.3229, 0.8706, 0.9231], ["H", "2i", 0.3771, 0.8112, 0.0237], ["H", "2i", 0.4081, 0.1025, 0.4306], ["H", "2i", 0.4178, 0.5511, 0.1219], ["H", "2i", 0.4203, 0.7023, 0.3297], ["Al", "2i", 0.0554, 0.0527, 0.3943], ["C", "2i", 0.0886, 0.3323, 0.7785], ["C", "2i", 0.1048, 0.3022, 0.6532], ["C", "2i", 0.1424, 0.4877, 0.8743], ["C", "2i", 0.1766, 0.4401, 0.6295], ["C", "2i", 0.1914, 0.0091, 0.7279], ["C", "2i", 0.2129, 0.6232, 0.8501], ["C", "2i", 0.224, 0.2418, 0.1853], ["C", "2i", 0.2261, 0.3341, 0.3138], ["C", "2i", 0.2281, 0.5965, 0.7266], ["C", "2i", 0.2747, 0.7923, 0.9563], ["C", "2i", 0.2959, 0.3281, 0.1179], ["C", "2i", 0.2972, 0.5038, 0.3667], ["C", "2i", 0.2981, 0.0214, 0.3601], ["C", "2i", 0.3694, 0.4988, 0.172], ["C", "2i", 0.3719, 0.5895, 0.2946], ["O", "2i", 0.0545, 0.1468, 0.5642]]}}, "measured": ["Measured at an unlisted temperature: a = 7.422 Å, b = 9.712 Å, c = 11.633 Å, α = 112.52°, β = 94.82° and γ = 109.57° (Li et al., Acta Crystallographica E, 2009; COD 2222123). The relaxed volume is 7.3% smaller. In the measured cell, the relaxed fractional coordinates put every atom but H within 0.28 Å of its measured place, and every H within 0.54 Å. A measured place of H is often rough, above all where it was found with X-rays, which hardly see H and put it too near the atom that it is bonded to."], "notes_on_the_results": {"notes": ["DFT reaches this structure both by itself and after a learned potential has taken the relaxation's first steps. No distortion of lower symmetry was looked for, except any that an order of spins or orbitals brings, so the crystal may be unstable against one.", "Its volume ends 7% smaller than in the measured structure from which it began. The calculation leaves out thermal and zero-point expansion.", "Through its 1 N and 2 O, Al shares an edge with 1 Al. That count leaves out C.", "The strongest bonds, judged by their lengths, form separate Al₂C₃₀O₂N₆H₃₂ groups, and the shortest contact between those is H–H at 1.94 Å. Between atoms other than H it is C–C at 3.33 Å.", "No moments survive from a start with parallel spins.", "The band gap is indirect, from the zone-boundary point k = (0, 0, 0.5) to Γ. The least direct gap lies at a point near k = (−0.02, 0.21, 0.12). Here k is in the reciprocal axes of the conventional cell."]}, "run_times": {"relaxation_and_ground_state": ["The learned potential PET-MAD, first guess at the structure, which DFT may not use (72 atoms): 61 s on 4 vCPUs (AMD EPYC).", "r²SCAN+rVV10 single point, 2 runs (72 atoms, 18 k-points, spin-polarised): 16 s each on 16 vCPUs (AMD EPYC).", "r²SCAN+rVV10 relaxation, 5 runs (72 atoms): from 11 s (12 k-points, 2 steps) to 43 s (18 k-points, 14 steps) on 16 vCPUs, summing to 2.2 min.", "r²SCAN+rVV10 single point with band energies, 2 runs (72 atoms, 18 k-points): 29 s (bands at 85 k-points) and 29 s (bands at 37 k-points) on 16 vCPUs (AMD EPYC).", "Together these used 64 vCPU-minutes."]}}